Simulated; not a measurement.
{"material": "amorphous SiO₂/largely crystalline HfO₂ with an oxide layer of 50% Ce and 50% Ti", "family": "dipole layers between amorphous silica and largely crystalline hafnia", "design": {"dopant": "Ti", "codopant": "Ce", "share": 50}, "added_cations_1e14_per_cm2": {"Ce": 3.63, "Ti": 3.63}, "method": "Learned potentials made this structure. NEP89 quenched the two films, and PET-MAD relaxed them, and then, with every mass set to 25 u, melted the middle of the stack at 5000 K, held it at 3200 K for 4.5 ps, cooled it to 1400 K in 9 ps and then to 100 K, and relaxed it. r²SCAN at 500 eV (PAW, Γ point, dipole correction) then relaxed it for up to 12 steps, towards 0.12 eV/Å. Atoms tagged 0 stayed where the potentials put them, and those tagged 2 moved as one body. The undoped stacks' and crystalline oxides' values were calculated beforehand in the DFT code, with the same PAW files. A threshold shift is the vacuum step of a blank, which is the same stack with a layer of HfO₂, less this stack's.", "check_against_measurements": "This method missed its check: for six elements, differences between mean shifts were 0.32 V off, where 0.25 was allowed and predicting no change gives 0.44. That supports a large change's direction, and not its size. The other quantities are unchecked. No measured shift was compared for Ce. Measured with Ti alone, in other stacks: about +0.25 V for 1 nm of its oxide (Maeng et al., Applied Physics Letters 96, 082905, 2010).", "limits": "There is no silicon channel, gate metal or fixed charge, and the layer was put at the interface by hand. The potentials have no explicit long-range electrostatics. PET-MAD's energies favour large dipoles more than r²SCAN's do, so it probably exaggerates differences between layers. The slab's free faces can set its gap. The melt's height is fixed by an assumed volume for each oxide, which the added thickness mostly repeats.", "note": "This is one small glass. Its step scatters from glass to glass by 0.6 to 1.2 V, depending on the layer, so only the mean of many is a prediction. A state's shares are as the DFT code divides it among the atoms, and another division would give other shares.", "zero_of_the_shifts": "The blank only adds HfO₂ to HfO₂, which should shift nothing, yet its vacuum step lies 0.26 ± 0.05 V from that of the stack with no layer, for an unknown cause. So the zero of these shifts is unsure by about that much, and those from the blank were mostly more negative than the measured ones.", "threshold_shift_of_all_cells_V": {"mean": -0.348, "standard_error": 0.055, "cells": 124, "mean_from_the_stack_with_no_layer": -0.085}, "r2SCAN": {"vacuum_step_hafnia_less_silica_eV": -0.607, "slab_gap_eV": 1.405, "highest_filled_state_shares": {"O": 0.94, "Si": 0.0, "Hf": 0.03, "Ce": 0.02, "Ti": 0.02}, "lowest_empty_state_shares": {"O": 0.03, "Si": 0.0, "Hf": 0.0, "Ce": 0.96, "Ti": 0.0}, "threshold_shift_V": 0.153, "largest_force_left_eV_per_angstrom": 0.11, "dopants": {"Ce": {"effective_coordination_number": 4.88, "oxygen_bond_angstrom": 2.241, "share_of_its_oxygens_on_Si": 0.29, "share_of_its_oxygens_on_Hf": 0.62}, "Ti": {"effective_coordination_number": 4.44, "oxygen_bond_angstrom": 1.875, "share_of_its_oxygens_on_Si": 0.22, "share_of_its_oxygens_on_Hf": 0.61}}, "Si_O_Si_bridges": 42, "oxygens_on_one_Si": 12, "O_O_bonds": 0}, "structure_from_the_learned_potentials": {"cell_angstrom": [10.5, 10.5, 30.0], "elements": "O O Si Si Si O O O Si O O Si O O Si O Si O Si Si O O O O O Si O Si O O O O Si O Si Si O O Si O O O O Si O O O O O O Si O O Si O O O O O O Si O Si O Si Si O O O Si Si O O O O O O O Hf O O Hf O Hf O Hf Hf O Hf O Hf Hf O O Hf O O O Hf O O O O O O Hf O O Hf O O Hf O O Hf O Hf O Hf O Hf Hf Hf O Hf O Hf O O O Hf O O O O O O O O O Hf O O Hf O O Ce Ti O O O O Ce O Ti O O O O Ti O O Ce O O Ti O Ce", "tags": "111000111001100110111010000111100000001000100111101011110011111010111000221111211121221112211211222122211221112111112111122122111212121122111112111111111111111111111111", "positions_angstrom": [[6.396, 0.786, 11.366], [9.696, 1.04, 10.55], [2.714, 9.08, 12.136], [5.177, 0.056, 7.215], [10.236, 8.836, 7.6], [8.065, 0.122, 8.914], [0.622, 0.666, 19.087], [2.25, 9.751, 10.668], [0.557, 1.957, 18.113], [1.141, 4.42, 7.994], [4.697, 5.555, 6.034], [8.788, 2.286, 13.545], [10.217, 2.143, 12.755], [2.021, 5.082, 5.629], [1.091, 3.98, 6.428], [9.296, 2.263, 15.082], [6.542, 0.494, 12.976], [6.965, 6.523, 7.177], [9.134, 10.116, 10.005], [4.792, 5.0, 9.843], [3.832, 7.861, 12.125], [5.476, 10.496, 8.778], [7.946, 7.001, 9.464], [4.266, 1.364, 6.815], [8.49, 2.088, 7.185], [3.159, 6.142, 6.16], [2.283, 10.496, 5.844], [5.305, 0.205, 10.329], [1.577, 1.886, 10.814], [8.084, 0.824, 13.335], [4.805, 6.631, 9.992], [9.384, 10.019, 6.804], [2.674, 8.983, 6.358], [4.204, 9.258, 6.935], [2.622, 1.268, 6.828], [8.585, 3.684, 6.841], [8.774, 4.814, 8.021], [2.877, 6.382, 7.747], [2.453, 0.776, 10.018], [6.706, 0.15, 6.608], [2.934, 7.616, 5.476], [1.292, 8.655, 7.189], [1.515, 8.254, 12.893], [8.154, 0.487, 7.336], [1.854, 2.555, 6.249], [8.54, 9.035, 11.088], [3.204, 4.64, 9.637], [7.531, 4.226, 18.073], [1.054, 5.613, 12.426], [9.471, 7.399, 7.408], [0.124, 5.467, 11.116], [7.084, 4.106, 6.25], [5.41, 6.443, 14.025], [0.055, 2.283, 11.177], [6.059, 9.58, 13.581], [5.241, 9.169, 10.7], [10.009, 3.853, 5.995], [5.543, 4.683, 8.398], [2.737, 8.545, 18.263], [6.658, 7.25, 11.689], [8.141, 7.431, 11.004], [5.361, 4.354, 11.221], [1.357, 6.731, 13.575], [2.164, 1.002, 8.387], [5.151, 7.663, 11.163], [2.068, 5.464, 8.81], [3.101, 10.413, 13.007], [3.98, 1.139, 10.452], [0.98, 6.104, 9.859], [8.352, 6.4, 8.04], [6.032, 5.204, 6.924], [10.206, 9.215, 9.181], [9.442, 3.368, 22.88], [1.936, 10.228, 22.261], [2.342, 2.204, 20.652], [9.319, 1.81, 20.736], [8.559, 5.75, 16.355], [4.269, 0.75, 20.634], [3.378, 8.628, 22.709], [2.945, 5.033, 20.519], [6.73, 1.995, 22.217], [8.789, 3.734, 16.464], [10.02, 8.712, 24.524], [5.978, 3.829, 21.791], [1.967, 1.633, 24.186], [3.148, 1.592, 22.523], [5.616, 1.975, 16.244], [5.154, 5.793, 21.653], [9.053, 7.592, 15.476], [4.196, 3.41, 22.675], [8.753, 1.449, 22.675], [9.422, 10.331, 20.07], [5.125, 6.532, 18.894], [6.877, 4.784, 23.42], [5.962, 10.464, 21.59], [9.562, 2.655, 18.174], [9.833, 7.062, 22.638], [7.279, 7.775, 24.451], [6.004, 6.648, 23.499], [4.423, 8.152, 15.734], [9.947, 10.203, 22.384], [1.571, 3.584, 22.386], [2.047, 8.68, 24.339], [5.604, 10.359, 16.927], [7.036, 7.802, 16.3], [0.693, 6.954, 24.099], [1.79, 6.844, 22.401], [3.889, 0.927, 15.519], [6.198, 7.356, 20.419], [1.653, 3.151, 18.511], [1.959, 5.059, 24.409], [2.316, 9.879, 19.838], [0.3, 4.26, 16.138], [0.48, 8.901, 20.009], [3.816, 2.244, 19.242], [8.554, 9.759, 18.306], [8.786, 5.272, 22.64], [7.92, 3.522, 12.998], [1.234, 4.097, 20.348], [4.125, 3.435, 14.435], [3.022, 6.637, 18.956], [3.09, 5.204, 22.7], [0.578, 3.416, 24.08], [7.732, 4.245, 20.896], [8.449, 8.571, 23.046], [9.962, 1.451, 24.367], [3.565, 9.734, 16.729], [10.101, 5.066, 21.014], [3.2, 0.519, 18.348], [7.446, 10.365, 23.043], [7.723, 2.751, 19.497], [9.983, 5.242, 24.42], [8.387, 8.794, 20.922], [5.463, 8.42, 22.262], [7.495, 6.829, 22.012], [5.904, 9.225, 19.7], [4.008, 6.795, 23.761], [4.374, 0.052, 22.947], [7.278, 0.705, 20.036], [2.599, 6.058, 14.404], [6.791, 6.051, 17.508], [5.581, 3.041, 19.904], [7.742, 6.851, 19.179], [0.754, 10.301, 23.973], [9.58, 9.516, 15.593], [2.964, 5.877, 17.111], [5.912, 4.188, 13.414], [4.027, 6.4, 15.574], [5.361, 5.419, 16.307], [7.949, 7.653, 13.912], [6.948, 1.685, 17.791], [0.139, 6.885, 14.594], [2.173, 3.718, 15.975], [1.917, 2.168, 14.231], [6.278, 7.988, 14.533], [1.913, 9.62, 15.662], [6.928, 3.325, 15.506], [4.238, 2.887, 17.332], [1.052, 6.012, 19.166], [6.849, 10.292, 18.367], [5.62, 1.652, 13.685], [3.246, 8.281, 20.702], [0.472, 0.314, 14.882], [10.307, 3.866, 10.815], [1.016, 1.621, 16.624], [3.558, 1.537, 13.872], [9.301, 6.379, 11.47], [9.854, 7.046, 20.084]]}, "structure_after_r2SCAN": {"cell_angstrom": [10.5, 10.5, 30.0], "elements": "O O Si Si Si O O O Si O O Si O O Si O Si O Si Si O O O O O Si O Si O O O O Si O Si Si O O Si O O O O Si O O O O O O Si O O Si O O O O O O Si O Si O Si Si O O O Si Si O O O O O O O Hf O O Hf O Hf O Hf Hf O Hf O Hf Hf O O Hf O O O Hf O O O O O O Hf O O Hf O O Hf O O Hf O Hf O Hf O Hf Hf Hf O Hf O Hf O O O Hf O O O O O O O O O Hf O O Hf O O Ce Ti O O O O Ce O Ti O O O O Ti O O Ce O O Ti O Ce", "tags": "111000111001100110111010000111100000001000100111101011110011111010111000221111211121221112211211222122211221112111112111122122111212121122111112111111111111111111111111", "positions_angstrom": [[6.479, 0.899, 11.287], [9.732, 1.051, 10.546], [2.783, 9.153, 12.127], [5.177, 0.056, 7.215], [10.236, 8.836, 7.6], [8.065, 0.122, 8.914], [0.764, 1.039, 19.053], [2.309, 9.784, 10.651], [0.659, 2.293, 18.035], [1.141, 4.42, 7.994], [4.697, 5.555, 6.034], [8.847, 2.399, 13.522], [10.278, 2.174, 12.746], [2.021, 5.082, 5.629], [1.091, 3.98, 6.428], [9.336, 2.412, 15.063], [6.589, 0.656, 12.904], [6.965, 6.523, 7.177], [9.147, 10.13, 10.003], [4.8, 5.063, 9.825], [3.892, 7.93, 12.098], [5.476, 10.496, 8.778], [7.972, 7.003, 9.468], [4.266, 1.364, 6.815], [8.49, 2.088, 7.185], [3.159, 6.142, 6.16], [2.283, 10.496, 5.844], [5.359, 0.256, 10.32], [1.615, 1.906, 10.805], [8.117, 0.952, 13.324], [4.825, 6.699, 9.951], [9.384, 10.019, 6.804], [2.674, 8.983, 6.358], [4.204, 9.258, 6.935], [2.622, 1.268, 6.828], [8.585, 3.684, 6.841], [8.774, 4.814, 8.021], [2.877, 6.382, 7.747], [2.495, 0.804, 10.008], [6.706, 0.15, 6.608], [2.934, 7.616, 5.476], [1.292, 8.655, 7.189], [1.59, 8.313, 12.862], [8.154, 0.487, 7.336], [1.854, 2.555, 6.249], [8.553, 9.052, 11.088], [3.215, 4.676, 9.653], [7.666, 4.559, 18.016], [1.128, 5.657, 12.408], [9.471, 7.399, 7.408], [0.166, 5.492, 11.118], [7.084, 4.106, 6.25], [5.485, 6.617, 13.993], [0.094, 2.304, 11.16], [6.077, 9.756, 13.509], [5.368, 9.233, 10.75], [10.009, 3.853, 5.995], [5.543, 4.683, 8.398], [2.821, 8.858, 18.21], [6.687, 7.221, 11.669], [8.178, 7.443, 11.005], [5.384, 4.445, 11.209], [1.44, 6.798, 13.536], [2.164, 1.002, 8.387], [5.203, 7.71, 11.138], [2.068, 5.464, 8.81], [3.155, 10.507, 12.983], [4.022, 1.179, 10.443], [0.988, 6.128, 9.844], [8.352, 6.4, 8.04], [6.032, 5.204, 6.924], [10.206, 9.215, 9.181], [9.551, 3.782, 22.817], [2.045, 10.643, 22.198], [2.474, 2.637, 20.584], [9.437, 2.23, 20.672], [8.632, 5.99, 16.253], [4.392, 1.154, 20.582], [3.488, 9.043, 22.647], [3.029, 5.43, 20.436], [6.851, 2.407, 22.125], [8.856, 3.976, 16.381], [10.13, 9.127, 24.462], [6.084, 4.242, 21.742], [2.076, 2.048, 24.123], [3.257, 2.007, 22.46], [5.646, 2.271, 16.173], [5.241, 6.197, 21.592], [9.143, 7.778, 15.341], [4.305, 3.825, 22.613], [8.863, 1.864, 22.612], [9.541, 10.741, 20.0], [5.204, 6.894, 18.818], [6.987, 5.199, 23.357], [6.065, 10.87, 21.536], [9.628, 2.902, 18.065], [9.942, 7.477, 22.576], [7.389, 8.19, 24.388], [6.113, 7.063, 23.436], [4.528, 8.377, 15.702], [10.056, 10.618, 22.322], [1.681, 3.999, 22.323], [2.157, 9.095, 24.277], [5.734, 10.661, 16.84], [7.153, 8.052, 16.187], [0.802, 7.369, 24.037], [1.899, 7.259, 22.338], [3.961, 1.152, 15.456], [6.249, 7.731, 20.353], [1.699, 3.52, 18.431], [2.068, 5.474, 24.346], [2.428, 10.211, 19.767], [0.364, 4.446, 16.003], [0.588, 9.272, 19.932], [3.934, 2.598, 19.186], [8.671, 10.187, 18.236], [8.896, 5.687, 22.578], [8.012, 3.634, 12.935], [1.328, 4.47, 20.287], [4.266, 3.6, 14.462], [3.101, 6.952, 18.88], [3.2, 5.62, 22.638], [0.688, 3.831, 24.017], [7.831, 4.661, 20.827], [8.558, 8.986, 22.983], [10.072, 1.866, 24.305], [3.7, 9.988, 16.697], [10.215, 5.477, 20.962], [3.359, 0.829, 18.299], [7.556, 10.78, 22.981], [7.8, 3.133, 19.471], [10.092, 5.657, 24.358], [8.564, 9.165, 20.836], [5.573, 8.835, 22.2], [7.593, 7.248, 21.939], [6.031, 9.612, 19.643], [4.118, 7.21, 23.698], [4.484, 0.467, 22.885], [7.415, 1.079, 19.991], [2.692, 6.154, 14.379], [6.9, 6.363, 17.472], [5.673, 3.456, 19.845], [7.809, 7.231, 19.111], [0.864, 10.716, 23.911], [9.706, 9.676, 15.518], [3.027, 6.138, 17.068], [6.003, 4.397, 13.365], [4.115, 6.626, 15.567], [5.443, 5.681, 16.322], [8.018, 7.839, 13.788], [6.947, 2.063, 17.76], [0.214, 6.975, 14.535], [2.271, 3.952, 15.85], [2.032, 2.37, 14.115], [6.357, 8.178, 14.462], [2.044, 9.834, 15.642], [6.994, 3.592, 15.414], [4.268, 3.183, 17.241], [1.106, 6.394, 19.079], [6.952, 10.68, 18.31], [5.666, 1.842, 13.555], [3.387, 8.661, 20.649], [0.583, 0.526, 14.878], [10.355, 3.891, 10.816], [1.155, 1.887, 16.568], [3.642, 1.672, 13.786], [9.341, 6.396, 11.478], [9.94, 7.444, 20.026]]}, "run_times": ["melt and quench of 2 cells with the learned potential PET-MAD, 64 runs (168 atoms): 2,435 to 5,540 s each on 4 vCPUs (AMD EPYC, Intel Xeon).", "r²SCAN relaxation, 128 runs (168 atoms): 388 to 6,854 s each on 16 vCPUs (AMD EPYC, Intel Xeon).", "HSE06 single point, 3 runs (168 atoms): 588 to 840 s each on 16 vCPUs (AMD EPYC)."]}